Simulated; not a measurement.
{"material": "amorphous Sn₀.₆Sc₀.₄O₁.₈ on SiGe₃", "family": "amorphous insulators on silicon, germanium and other cubic channels", "design": {"channel": "SiGe3", "host": "Sn", "guest": "Sc", "share": 0.4, "nitrogen": 0}, "what": "one cell of amorphous Sn₀.₆Sc₀.₄O₁.₈", "formula": "Sc16Sn24O72", "method": "Quenched from the melt with the learned potential PET-MAD, which also gave the vibrations, and relaxed with its cell in r²SCAN (our DFT code). The gap with vibrations is from one snapshot, so its difference from the gap at rest is noisy. A gap is at Γ. It passes over one filled level for every 20 anions, and up to as many empty ones that are spread over fewer than ten atoms. The optical permittivity is from r²SCAN in VASP.", "check_against_measurements": {"summary": "This method failed its check, against internal photoemission from one group on 12 channels and photoemission from seven groups on silicon. Between channels, a change in the insulator's conduction edge over the channel's valence edge was 0.68 eV off (root mean square), where 0.5 was allowed and predicting no change gives 0.70. A change of insulator was 0.69 eV off for electrons, against 0.64, and 0.87 for holes, against 0.92. Without silica, both were about twice as far off as predicting no change. Against internal photoemission, the conduction edges of insulators other than silica lay 0.5 eV too low on silicon, on average, and 0.5 eV too high on germanium. Barriers for holes were 0.7 eV too high on average, and Al₂O₃'s and HfO₂'s on silicon 0.9 to 2.3 eV too high. Nine of the alloy channels weren't compared, SiGe among them. The channel's gap, which the barrier for electrons subtracts, is unchecked, as are the density, the permittivity and the bonds.", "properties": {}}, "caveats": ["By our own rule, a cell is partly crystallised if its cations' strongest Bragg peak is over half a perfect crystal's. Glassy ones have 0.15 to 0.4 of it, and some lie between.", "The hybrid's gaps of these glasses can miss those of real films by about 2 eV either way. Silica's is 9.9 eV against a measured 8.9 (Afanas'ev and Stesmans, 2000)."], "quench_ps": 13.8, "partly_crystallised": false, "density_g_cm3": 5.094, "optical_permittivity_zz": 3.918, "gap_ev": {"r2scan": 2.209, "hse06": 3.221, "dielectric_dependent_pbe0": 4.009, "dielectric_dependent_pbe0_with_vibrations": 3.778}, "cations": {"Sc": {"anions_around": 6.188, "median_bond_angstrom": 2.124}, "Sn": {"anions_around": 5.417, "median_bond_angstrom": 2.042}}, "largest_force_left_ev_angstrom": 0.045, "structure_from_learned_potential": {"lattice_angstrom": [[11.603, 0.0, 0.0], [0.0, 11.603, 0.0], [0.0, 0.0, 11.603]], "sites_fractional": [["O", 0.1688, 0.1189, 0.5801], ["O", 0.2708, 0.5989, 0.8161], ["O", 0.2561, 0.5167, 0.2899], ["Sn", 0.7564, 0.3194, 0.9376], ["Sc", 0.2811, 0.7255, 0.4758], ["O", 0.357, 0.0519, 0.7131], ["O", 0.5234, 0.9686, 0.8629], ["Sn", 0.4753, 0.9099, 0.4263], ["Sc", 0.8905, 0.6241, 0.2741], ["O", 0.9689, 0.3599, 0.6391], ["Sc", 0.2203, 0.9583, 0.6547], ["O", 0.75, 0.2182, 0.5669], ["O", 0.1792, 0.0044, 0.8397], ["Sc", 0.3785, 0.4075, 0.252], ["Sc", 0.3543, 0.465, 0.6979], ["Sc", 0.143, 0.3035, 0.6206], ["Sn", 0.1532, 0.2251, 0.1621], ["O", 0.5241, 0.1395, 0.0928], ["Sn", 0.5055, 0.6827, 0.2469], ["O", 0.1799, 0.4722, 0.6504], ["O", 0.9582, 0.871, 0.819], ["O", 0.5408, 0.0938, 0.4298], ["Sn", 0.135, 0.1603, 0.9007], ["Sn", 0.0373, 0.4705, 0.9928], ["O", 0.7345, 0.0157, 0.8232], ["O", 0.7544, 0.0054, 0.3239], ["O", 0.6267, 0.9413, 0.0621], ["Sc", 0.8829, 0.464, 0.7413], ["O", 0.3742, 0.9845, 0.2869], ["O", 0.347, 0.1543, 0.9224], ["O", 0.3556, 0.9403, 0.0607], ["O", 0.6277, 0.8626, 0.4944], ["O", 0.562, 0.7474, 0.7013], ["O", 0.7196, 0.7561, 0.8954], ["O", 0.0546, 0.6139, 0.2571], ["Sn", 0.8939, 0.3257, 0.4879], ["Sn", 0.7242, 0.1364, 0.4194], ["O", 0.0675, 0.9306, 0.5007], ["O", 0.7602, 0.4468, 0.5436], ["O", 0.9263, 0.4641, 0.3758], ["O", 0.9125, 0.3893, 0.9008], ["Sc", 0.3709, 0.2118, 0.7505], ["O", 0.8755, 0.7453, 0.4269], ["O", 0.7625, 0.6005, 0.721], ["O", 0.5655, 0.858, 0.2653], ["O", 0.6166, 0.672, 0.1114], ["Sn", 0.4436, 0.2333, 0.4905], ["Sn", 0.2159, 0.9378, 0.1918], ["O", 0.1853, 0.5492, 0.0443], ["O", 0.3406, 0.8904, 0.5307], ["Sn", 0.8951, 0.0047, 0.9023], ["O", 0.4733, 0.6395, 0.8882], ["O", 0.0441, 0.3328, 0.2295], ["O", 0.7606, 0.2999, 0.3509], ["O", 0.0828, 0.3008, 0.4526], ["Sc", 0.639, 0.4893, 0.1122], ["Sc", 0.6921, 0.7045, 0.577], ["O", 0.1287, 0.6288, 0.4675], ["Sc", 0.7405, 0.8437, 0.3554], ["O", 0.3635, 0.6224, 0.6066], ["O", 0.7766, 0.8266, 0.6692], ["Sn", 0.7336, 0.8033, 0.0644], ["O", 0.4692, 0.4315, 0.0814], ["O", 0.7329, 0.3383, 0.1082], ["O", 0.1522, 0.8109, 0.0981], ["O", 0.9708, 0.663, 0.6447], ["O", 0.5811, 0.2463, 0.9059], ["O", 0.2209, 0.7982, 0.3138], ["O", 0.5289, 0.5075, 0.2796], ["O", 0.5218, 0.2152, 0.6492], ["Sn", 0.1283, 0.6205, 0.7146], ["Sn", 0.6669, 0.4731, 0.3937], ["Sn", 0.3977, 0.7102, 0.7488], ["Sn", 0.6509, 0.8747, 0.7789], ["O", 0.3723, 0.6563, 0.1353], ["O", 0.5572, 0.3655, 0.476], ["Sc", 0.1029, 0.4742, 0.3667], ["Sn", 0.6406, 0.3423, 0.6371], ["O", 0.8046, 0.7623, 0.2127], ["Sc", 0.8679, 0.3738, 0.2126], ["O", 0.3554, 0.2778, 0.3576], ["Sc", 0.3529, 0.5434, 0.9747], ["O", 0.1115, 0.3052, 0.0039], ["O", 0.9198, 0.5086, 0.1109], ["O", 0.1978, 0.2534, 0.7744], ["Sc", 0.6233, 0.576, 0.8215], ["Sn", 0.4333, 0.2794, 0.0052], ["O", 0.976, 0.1397, 0.8503], ["Sn", 0.4905, 0.9838, 0.1604], ["O", 0.3116, 0.2875, 0.1359], ["O", 0.3118, 0.8426, 0.7917], ["O", 0.7886, 0.151, 0.9831], ["O", 0.7509, 0.3489, 0.7661], ["O", 0.3753, 0.3899, 0.8721], ["O", 0.7531, 0.5105, 0.2484], ["O", 0.3313, 0.316, 0.6037], ["Sn", 0.0738, 0.0992, 0.442], ["O", 0.6825, 0.4842, 0.9465], ["O", 0.5404, 0.4733, 0.7021], ["O", 0.1688, 0.7732, 0.6311], ["Sn", 0.201, 0.668, 0.1871], ["Sn", 0.6321, 0.0846, 0.9553], ["Sc", 0.8799, 0.7344, 0.7816], ["O", 0.9121, 0.1531, 0.434], ["O", 0.8615, 0.9143, 0.0405], ["O", 0.1526, 0.0827, 0.0666], ["Sn", 0.0248, 0.7635, 0.5093], ["O", 0.1448, 0.0814, 0.2842], ["O", 0.4333, 0.7325, 0.3919], ["O", 0.6608, 0.6456, 0.4178], ["O", 0.0106, 0.5767, 0.8426], ["Sn", 0.3456, 0.9801, 0.8859]]}, "structure_after_r2scan": {"lattice_angstrom": [[11.856, 0.254, 0.104], [0.254, 11.109, 0.213], [0.104, 0.213, 11.693]], "sites_fractional": [["O", 0.1425, 0.1012, 0.5921], ["O", 0.2698, 0.6013, 0.8143], ["O", 0.2458, 0.5156, 0.2927], ["Sn", 0.7685, 0.3145, 0.94], ["Sc", 0.272, 0.7272, 0.4732], ["O", 0.3615, 0.0443, 0.7136], ["O", 0.5272, 0.9632, 0.861], ["Sn", 0.4709, 0.9075, 0.4297], ["Sc", 0.8858, 0.6234, 0.2687], ["O", 0.9681, 0.3553, 0.6325], ["Sc", 0.225, 0.9559, 0.6704], ["O", 0.7472, 0.2194, 0.5721], ["O", 0.19, 0.9959, 0.856], ["Sc", 0.3784, 0.4165, 0.2427], ["Sc", 0.3377, 0.4606, 0.7032], ["Sc", 0.1397, 0.2956, 0.6229], ["Sn", 0.1629, 0.2333, 0.1668], ["O", 0.533, 0.1444, 0.0917], ["Sn", 0.4972, 0.6853, 0.2419], ["O", 0.1677, 0.4712, 0.6666], ["O", 0.9679, 0.8895, 0.7677], ["O", 0.5437, 0.1049, 0.4375], ["Sn", 0.1379, 0.1573, 0.9101], ["Sn", 0.0354, 0.4783, 0.0009], ["O", 0.7299, 0.017, 0.8045], ["O", 0.7522, 0.0123, 0.3241], ["O", 0.6382, 0.9416, 0.0625], ["Sc", 0.8957, 0.4659, 0.7473], ["O", 0.3807, 0.9918, 0.2866], ["O", 0.3617, 0.1452, 0.9261], ["O", 0.3728, 0.9267, 0.0674], ["O", 0.6229, 0.8746, 0.4955], ["O", 0.5671, 0.7381, 0.6902], ["O", 0.6971, 0.7505, 0.8847], ["O", 0.0471, 0.6236, 0.2591], ["Sn", 0.8743, 0.3321, 0.4986], ["Sn", 0.7167, 0.1384, 0.4258], ["O", 0.0293, 0.9304, 0.4493], ["O", 0.7504, 0.4654, 0.5469], ["O", 0.922, 0.4592, 0.3794], ["O", 0.9179, 0.393, 0.9079], ["Sc", 0.3738, 0.2048, 0.7552], ["O", 0.8597, 0.7338, 0.4397], ["O", 0.7741, 0.5961, 0.7324], ["O", 0.5667, 0.855, 0.2653], ["O", 0.6111, 0.6689, 0.109], ["Sn", 0.4495, 0.2473, 0.4982], ["Sn", 0.2261, 0.942, 0.1949], ["O", 0.1816, 0.5527, 0.0468], ["O", 0.3345, 0.8913, 0.5304], ["Sn", 0.8935, 0.0044, 0.8725], ["O", 0.47, 0.641, 0.8896], ["O", 0.0466, 0.3402, 0.2302], ["O", 0.7401, 0.3079, 0.356], ["O", 0.1087, 0.2952, 0.4512], ["Sc", 0.6402, 0.4785, 0.1166], ["Sc", 0.727, 0.6822, 0.5718], ["O", 0.122, 0.632, 0.4693], ["Sc", 0.7295, 0.841, 0.3539], ["O", 0.3547, 0.6168, 0.6036], ["O", 0.7764, 0.822, 0.6635], ["Sn", 0.7299, 0.7875, 0.0521], ["O", 0.4748, 0.4309, 0.0768], ["O", 0.7508, 0.3238, 0.111], ["O", 0.1592, 0.8225, 0.0981], ["O", 0.9685, 0.665, 0.6532], ["O", 0.5897, 0.2517, 0.9037], ["O", 0.2245, 0.7984, 0.3108], ["O", 0.5282, 0.5047, 0.2774], ["O", 0.5231, 0.2196, 0.66], ["Sn", 0.126, 0.6328, 0.7229], ["Sn", 0.6573, 0.4779, 0.3933], ["Sn", 0.4088, 0.6993, 0.7374], ["Sn", 0.6437, 0.8763, 0.7566], ["O", 0.3675, 0.6454, 0.1401], ["O", 0.553, 0.3855, 0.4974], ["Sc", 0.0983, 0.4695, 0.3702], ["Sn", 0.6379, 0.3487, 0.6539], ["O", 0.8002, 0.7711, 0.2048], ["Sc", 0.8687, 0.3662, 0.2216], ["O", 0.3751, 0.2895, 0.3574], ["Sc", 0.3499, 0.549, 0.9744], ["O", 0.1139, 0.3083, 0.0074], ["O", 0.9154, 0.5145, 0.1161], ["O", 0.2019, 0.2462, 0.7782], ["Sc", 0.6273, 0.5828, 0.8286], ["Sn", 0.4381, 0.2783, 0.0027], ["O", 0.9826, 0.1455, 0.8616], ["Sn", 0.4977, 0.9867, 0.161], ["O", 0.3159, 0.2915, 0.1341], ["O", 0.3208, 0.8339, 0.7913], ["O", 0.7916, 0.1306, 0.9737], ["O", 0.7627, 0.346, 0.7677], ["O", 0.3702, 0.3887, 0.8742], ["O", 0.7503, 0.5099, 0.248], ["O", 0.3248, 0.3105, 0.6054], ["Sn", 0.0706, 0.1052, 0.4408], ["O", 0.6886, 0.4825, 0.954], ["O", 0.5379, 0.4816, 0.7193], ["O", 0.16, 0.7844, 0.6267], ["Sn", 0.1941, 0.6683, 0.188], ["Sn", 0.634, 0.0796, 0.9432], ["Sc", 0.878, 0.7468, 0.7963], ["O", 0.9121, 0.1733, 0.4227], ["O", 0.8665, 0.8493, 0.9669], ["O", 0.1696, 0.0844, 0.0756], ["Sn", 0.0109, 0.7668, 0.5103], ["O", 0.1558, 0.0889, 0.2902], ["O", 0.4279, 0.7312, 0.3899], ["O", 0.656, 0.6549, 0.4145], ["O", 0.0112, 0.5912, 0.8535], ["Sn", 0.3544, 0.9656, 0.8935]]}, "run_times": ["r²SCAN and HSE06 on the channel's crystal in our DFT code (8 atoms): 227 s on 16 vCPUs (AMD EPYC).", "melt, quench and vibrations of the glass with PET-MAD, 6 runs (112 atoms): 2,767 to 2,899 s each on 4 vCPUs (AMD EPYC).", "r²SCAN relaxation of the glass in our DFT code, 6 runs (112 atoms): 122 to 1,559 s each on 16 vCPUs (AMD EPYC, Intel Xeon).", "levels of the glass in our DFT code, once with HSE06 and twice with dielectric-dependent PBE0, 6 runs (112 atoms): 342 to 696 s each on 16 vCPUs (AMD EPYC, Intel Xeon).", "melt and quench of the insulator on the channel with PET-MAD, 10 runs (230 atoms): 563 to 1,586 s each on 16 vCPUs (AMD EPYC, Intel Xeon).", "r²SCAN relaxation of the stack in our DFT code, 10 runs (230 atoms): 217 to 622 s each on 16 vCPUs (AMD EPYC)."]}